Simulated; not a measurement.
{"formula": "TlMnAcBr6", "space_group": "P-31c", "property": "magnetocrystalline anisotropy and orbital moments", "method": {"name": "r²SCAN with spin–orbit coupling, in the projected form, by second variation", "program": "dft", "known_error": "On insulators with first-row d³ or high-spin d⁵ ions in our tests, it missed the measured anisotropy by up to 0.35 meV per magnetic atom. On eight of those in the DFT code, second variation missed by up to 0.13 meV, which was half of that crystal's measured value, and gave the wrong sign for one with a tiny anisotropy. r²SCAN has no unique form for spins that can tilt. On 60 random magnets with small cells, in the DFT code but with older PAW data and coarser k-meshes, the spin–orbit part in its multicollinear form, which we trust less, differed from the projected form's by a median of 21%, and had the other sign for 6. In the projected form, second variation came within 10% of self-consistent runs for 56 of the 58 of those that had both."}, "notes": ["These values belong to the calculated collinear order, which may well not be the real one, and another order would have others.", "Spin–orbit coupling is added to the collinear state by second variation. In r²SCAN the spin moments within atomic spheres are Mn ±4.52 μB. This calculation leaves out the U, so its moments and gap differ from the ground state's. Without spin–orbit coupling, and on a rough k-mesh, the gap is about 3.4 eV.", "With so heavy an element, second variation can be a third off a self-consistent result.", "The anisotropy is for 0 K, and includes the dipolar energy. We haven't tested the orbital moments against measurements.", "The remaining notes are on the crystal's structure and ground state.", "In our tests on five chlorides and bromides, the gap in r²SCAN with a U was up to 1.5 eV too narrow.", "With spin–orbit coupling a gap in r²SCAN+U+rVV10 is usually too narrow, so it needn't be nearer the real one than the gap without.", "r²SCAN+U+rVV10 can choose the wrong magnetic order, or give one to a crystal that really has none."], "caution": "Some of these results are doubtful; see the notes after them.", "structure": {"cell": {"a": 7.464, "c": 13.521}, "sites": [["Tl", "2b", 0, 0, 0], ["Mn", "2c", "1/3", "2/3", 0.25], ["Ac", "2d", "2/3", "1/3", 0.25], ["Br", "12i", 0.034, 0.3834, 0.1309]], "relaxed_in": "r²SCAN+U+rVV10 (U = 1.7 eV on Mn)", "starting_structure": "a calculated one from the Alexandria database"}, "values": {"anisotropy_constant_MJ_per_m3": -0.018, "anisotropy_energy_meV_per_magnetic_atom": -0.036, "easy_plane_at_right_angles_to": "c", "direction_is_clear_of_the_known_error": false, "orbital_moments_μB": {"spins along c": {"Mn": 0.012}, "spins along [1 −1 0]": {"Mn": 0.012}}}, "ground_state": {"method": "r²SCAN+U+rVV10", "program": "dft", "energy_above_hull_meV_per_atom": 105, "magnetic_order": "antiferromagnetic", "kind_of_order_is_decided_in_this_method": false}, "notes_on_the_results": {"notes": ["In the calculated order, spins are parallel out to 7.46 Å, and opposed in all of the Mn–Mn pairs at 8.02 Å and in all at 10.95 Å. The real crystal's pattern can be another.", "The spins come out lying in the plane at right angles to c. Along c they cost 0.0363 meV per magnetic atom more, so K = −0.0178 MJ/m³, to within about 0.0001 from the k-points and their smearing. K is less than semilocal functionals usually miss by in an insulator, so which direction is easier isn't settled.", "In meV per magnetic atom, the energy along [1 −1 0] less that along c is made of −0.0114 from spin–orbit coupling in second variation and −0.0249 from the dipolar fields between the atoms (without a sample's shape). Half the change in each element's spin–orbit energy is Tl −0.0039, Mn −0.0132, Ac +0.0053, Br −0.0002. That splits what two elements cause together equally between them, and would add up to the first part if second order were exact.", "Orbital moments are means over a site's atoms, projected on orthogonalised (Löwdin) atomic orbitals, in second variation, and positive where parallel to the atom's spin.", "The dipolar part is summed over the spin density of the run without spin–orbit coupling. It leaves out each atom's field on itself, taking an atom to be all the points that lie nearest to it. With touching spheres as the atoms, it would be −0.0253 meV per magnetic atom, in place of −0.0249.", "In its projected form, r²SCAN sees the spin density only along the direction that is being tested, so a tilt of the spins away from that direction has no exchange field.", "The finest k-mesh has 144 points, with a smearing of 0.05 eV. The directions are compared by their free energies at that smearing. The PAW data and the cutoff, of 528 eV, are the defaults of the DFT code.", "The remaining notes are on the crystal's structure and ground state.", "The magnetic order is undecided, since the lowest states are too close to rank with confidence. The spins lie 7.5 Å or more apart and hardly couple, so they would be paramagnetic at all but the lowest temperatures.", "The gap depends on the order: in r²SCAN+U+rVV10 and on the same k-points, another state, with a net moment of 5.0 μB per formula unit, has a gap that is 0.24 eV narrower."]}, "run_times": {"this_property": ["r²SCAN single point (18 atoms, 18 k-points, spin-polarised): 17 s on 8 vCPUs (Intel Xeon).", "NumPy and SciPy, dipolar sum over the spin density: 17 s on 8 vCPUs (Intel Xeon).", "r²SCAN single point with force-theorem magnetic anisotropy, continued from the converged state, 2 runs (18 atoms, 18 k-points, spin-polarised): 44 s and 1.8 min (144-point k-mesh for the non-self-consistent bands) on 8 vCPUs (Intel Xeon).", "Together these used 25 vCPU-minutes."]}}